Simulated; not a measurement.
{"formula": "Sr3MgIrO6", "space_group": "R-3c", "property": "lattice thermal conductivity", "of": {"temperature_K": 300}, "method": {"name": "the phonons' Boltzmann equation with three-phonon, four-phonon and isotope scattering but none by electrons or spins, and wave-like tunnelling between branches, on forces from r²SCAN", "program": "The DFT code, phono3py 4.13 and FourPhonon 1.3, with our own scripts for the force constants", "known_error": "In our test of r²SCAN near 300 K on 44 crystals that are bonded in three dimensions, it lay typically 13% above single crystals' measured values and 50% above polycrystals', and one in ten was off by a factor of 2. None of those was a metal or a magnet, or held hydrogen."}, "notes": ["The crystal is taken as perfectly ordered, and any mixing of its elements on one kind of site, as in a solid solution, would usually lower the conductivity, and greatly if their masses differ widely.", "The conductivity is a mean over directions, for the perfect lattice as it is at 0 K, whether or not that survives to this temperature.", "The force constants were fitted to the forces in 64 randomly displaced supercells, without the long-range forces of Born charges, which need a gap.", "In r²SCAN the crystal has no gap, or one of under 0.1 eV. Heat that electrons carry, which is most of a good metal's, is left out, and so is their scattering of phonons. In our test, InAs, InSb and black phosphorus, whose calculated gaps are under 0.1 eV, came within 13% of their measured conductivities. Cu, TiC and θ-TaN came within 15% of the lattice's part in published calculations that have that scattering, but W was 4 times as high. Al was about 2 to 3.5 times as high as published even without it. TiN, HfN, TaC and NbC, which were checked for their high values, were 4 to 9 times as high as published lattice parts.", "The strongest bonds set the cubic forces' share, which says little of a loosely held atom.", "The carriers' medians are weighted by the heat that each mode carries, and that of the free path needn't be the product of the other two. These medians follow whichever modes still carry the heat, so more scattering can raise them.", "Branches are counted from the lowest at each wavevector.", "The phonons' mesh has 375 wavevectors, and a listed mode's share of the heat is that of all its equivalent wavevectors together. The modes nearest Γ also stand for the longer waves that the mesh misses, so their shares, and those of the lowest frequencies, depend on the mesh.", "Tunnelling between branches is in the conductivity, and is left out of the shares of the heat and of the medians.", "The grains' walls are taken to scatter every phonon. The values by axis within one grain have the bulk crystal's tunnelling.", "The heat capacity and the diffusivity too are the vibrations' alone.", "The supercells' electrons are smeared by 0.2 eV, which weakens any anomaly that comes from the Fermi surface.", "Wavevectors q are in the reciprocal axes of the conventional cell.", "The values leave out spin–orbit coupling.", "The remaining notes are on the crystal's structure and ground state.", "The ground state's two gaps alone don't show whether spin–orbit coupling has inverted the bands.", "The magnetic orders were compared without spin–orbit coupling, which is strong on Ir, and can change which is lowest.", "r²SCAN can choose the wrong magnetic order, or give one to a crystal that really has none."], "caution": "The crystal's structure or ground state is in some doubt; see the notes after the results.", "values": {"conductivity_W_per_m_K": 3.9, "conductivity_by_axis_W_per_m_K": {"a": 3.4, "b": 3.4, "c": 4.8}, "isotopically_pure_conductivity_W_per_m_K": 3.9, "conductivity_in_100_nm_grains_W_per_m_K": 3.1, "conductivity_by_axis_within_one_100_nm_grain_W_per_m_K": {"a": 2.6, "b": 2.6, "c": 4.0}, "frequency_below_which_heat_is_carried_in_100_nm_grains_cm-1": {"50%": 79, "90%": 261}, "percent_of_heat_by_the_lowest_three_branches_in_100_nm_grains": 59, "lattice_thermal_diffusivity_mm2_per_s": 1.5, "isochoric_heat_capacity_MJ_per_m3_K": 2.55, "heat_carriers": {"median_free_path_nm": 17, "median_speed_km_per_s": 2.9, "median_lifetime_ps": 5.3, "percent_of_heat_capacity_that_carries_half_the_heat": 1.1}, "frequency_below_which_heat_is_carried_cm-1": {"50%": 69, "90%": 214}, "percent_of_heat_by_frequency_cm-1": {"0 to 50": 36, "50 to 100": 35, "100 to 150": 13, "150 to 200": 5, "200 to 250": 3, "250 to 300": 1, "300 to 350": 3, "over 350": 4}, "percent_of_heat_by_branch": {"1": 17, "2": 25, "3": 26, "4": 4, "5": 4, "6": 1, "7 to 66": 24}, "modes_that_carry_the_most_heat": [{"branch": 3, "at": "q = (1/5, 0, 0)", "equivalent_wavevectors": 6, "frequency_cm-1": 44, "speed_km_per_s": 5.3, "lifetime_ps": 21, "percent_of_heat": 7.6}, {"branch": 2, "at": "q = (1/5, 0, 0)", "equivalent_wavevectors": 6, "frequency_cm-1": 23, "speed_km_per_s": 2.9, "lifetime_ps": 29, "percent_of_heat": 3.2}, {"branch": 3, "at": "q = (0, 0, 1/5)", "equivalent_wavevectors": 2, "frequency_cm-1": 36, "speed_km_per_s": 5.8, "lifetime_ps": 28, "percent_of_heat": 3.1}, {"branch": 2, "at": "q = (1/5, 0, 1/5)", "equivalent_wavevectors": 6, "frequency_cm-1": 34, "speed_km_per_s": 3.4, "lifetime_ps": 24, "percent_of_heat": 2.9}, {"branch": 2, "at": "q = (0, 1/5, 1/5)", "equivalent_wavevectors": 6, "frequency_cm-1": 34, "speed_km_per_s": 3.4, "lifetime_ps": 22, "percent_of_heat": 2.7}, {"branch": 3, "at": "q = (0, 1/5, 1/5)", "equivalent_wavevectors": 6, "frequency_cm-1": 51, "speed_km_per_s": 4.9, "lifetime_ps": 9.5, "percent_of_heat": 2.3}, {"branch": 3, "at": "q = (1/5, 0, 1/5)", "equivalent_wavevectors": 6, "frequency_cm-1": 51, "speed_km_per_s": 5.0, "lifetime_ps": 8.1, "percent_of_heat": 2.0}, {"branch": 3, "at": "q = (1/5, 1/5, 1/5)", "equivalent_wavevectors": 12, "frequency_cm-1": 77, "speed_km_per_s": 4.5, "lifetime_ps": 4.7, "percent_of_heat": 1.6}], "heat_capacity_weighted_anharmonic_linewidth_percent_of_frequency": 3.0, "cubic_forces_at_classical_thermal_displacements_percent_of_harmonic": 15, "four_phonon_percent_of_heat_carrying_phonons_scattering": 4, "tunnelling_percent_of_conductivity": 12}, "structure": {"cell": {"a": 9.643, "c": 11.096}, "sites": [["Sr", "18e", 0.3649, 0, 0.25], ["Mg", "6a", 0, 0, 0.25], ["Ir", "6b", 0, 0, 0], ["O", "36f", 0.0205, 0.1718, 0.3847]], "relaxed_in": "r²SCAN", "starting_structure": "a calculated one from the Materials Project"}, "ground_state": {"method": "r²SCAN", "program": "dft", "energy_above_hull_meV_per_atom": 0, "magnetic_order": "ferromagnetic", "kind_of_order_is_decided_in_this_method": false}, "notes_on_the_results": {"notes": ["The forces are those of the ferromagnetic state that was calculated, at 0 K. Its spins then have less symmetry than the crystal, so the fit averages the force constants over their domains, and misses the harmonic forces by 4.7%. Heat that the spins carry is left out, and so is their scattering of phonons. That scattering would lower the lattice's part, above all where the spins are disordered.", "The conductivity would be 4% higher without four-phonon scattering, and unchanged in the relaxation-time approximation.", "Our own correction for the longest sound waves, which phono3py's mesh samples poorly, gives 11% of the conductivity.", "Tunnelling isn't calculated again for the mean values without four-phonon scattering, with one isotope of each element and in grains, but is held at 0.45 W/(m K).", "By the fitted force constants, the lowest optical mode at Γ is 117 cm⁻¹, with 99% of its kinetic energy on Sr; and the lowest mode of the waves that double the cell, at q = (1/2, 0, 1/2), is 67 cm⁻¹, moving the atoms mostly perpendicular to c, with 49% of its kinetic energy on Sr, 32% on Ir and 15% on O.", "A separate calculation of its harmonic spectrum, by frozen waves, found no imaginary mode at its own wavevectors.", "The remaining notes are on the crystal's structure and ground state.", "The magnetic order is undecided, since the lowest states are too close to rank with confidence.", "A distortion to a lower symmetry strains the crystal by up to 1.1% and shifts atoms by up to 0.05 Å, which is averaged out in the structure that is given.", "Without a U, the gap in r²SCAN of a compound with moments on an open d shell can be several times too narrow."]}, "run_times": {"this_property": ["Drawing of randomly displaced supercells: 3 s on 4 vCPUs (AMD EPYC).", "r²SCAN single point, 68 runs (spin-polarised): from 81 s (66 atoms, 3×3×3 k-mesh) to 8.2 min (110 atoms, 36 k-points) on 16 vCPUs (AMD EPYC), summing to 3.4 h.", "phono3py and FourPhonon, phonon Boltzmann transport with three-phonon scattering and randomly sampled four-phonon processes, after a fit of force constants to given forces (22 atoms, 375 three-phonon q-points): 6.1 min on 16 vCPUs (AMD EPYC).", "Together these used 55 vCPU-hours."]}}